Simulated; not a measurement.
{"formula": "Sb2Se3", "space_group": "Pnma", "property": "an insulator's quasiparticle gap, as photoemission measures it", "method": {"name": "G₀W₀, starting from the crystal as relaxed in r²SCAN+rVV10", "program": "dft", "settings": {"start": "HSE06"}, "as_run": ["G₀W₀ from HSE06, by the DFT code, on the structure that r²SCAN+rVV10 relaxed in the DFT code, with the screening's full dependence on frequency and without spin–orbit coupling or phonons."], "by_quantity": ["band gap, least direct gap: G₀W₀ from HSE06"], "in_general": "One step of many-body perturbation theory corrects a starting functional's band edges for screened exchange and correlation. Excitons, phonons and spin–orbit coupling, which usually lower absorption edges, are left out. Started from r²SCAN it averaged 0.1 eV above 24 simple solids' measured gaps, and started from HSE06 0.3, scattering by 0.2. From r²SCAN, shallow filled d levels left gaps too narrow, by 1.4 eV in CuCl and 0.5 in ZnO, probably partly because our basis is incomplete. The DFT code calculates the quasiparticle levels. Our own scripts extrapolate them in plane waves and k-points, interpolate the corrections onto the crystal's denser bands, and for heavy atoms may estimate spin–orbit coupling from its effect in r²SCAN."}, "notes": ["G₀W₀ from HSE06, by the DFT code, on the structure that r²SCAN+rVV10 relaxed in the DFT code, with the screening's full dependence on frequency and without spin–orbit coupling or phonons."], "caution": "Some of these results are doubtful; see the notes after them.", "structure": {"cell": {"a": 12.01, "b": 3.989, "c": 11.599}, "sites": [["Sb", "4c", 0.0302, 0.25, 0.1708], ["Sb", "4c", 0.3551, 0.25, 0.9615], ["Se", "4c", 0.053, 0.25, 0.6287], ["Se", "4c", 0.2105, 0.25, 0.306], ["Se", "4c", 0.372, 0.25, 0.5541]], "relaxed_in": "r²SCAN+rVV10", "starting_structure": "a measured one from the Crystallography Open Database"}, "values": {"band_gap_by_G₀W₀_from_HSE06_in_eV": 1.57, "least_direct_gap_by_G₀W₀_from_HSE06_in_eV": 1.6, "excess_of_the_least_direct_gap_over_the_band_gap_by_G₀W₀_from_HSE06_in_eV": 0.03}, "notes_on_the_results": {"notes": ["Band gap by G₀W₀: 1.57 eV, indirect, from a point near k = (0, 0, 0.18) to a point near k = (0, 0, 0.33). At their nearest, the two edges' k-points lie 0.08 Å⁻¹ apart. The least direct gap is 1.60 eV, at a point near k = (0, 0, 0.22). Other k-points, in another valley or along a flat band, lie so near an edge in energy that whether the gap is direct is too close to tell. Taken at face value, the valence band is 0.04 eV lower at the zone-boundary point k = (0.5, 0, 0) than at a point near k = (0, 0, 0.18). Here k is in the reciprocal axes of the conventional cell.", "In HSE06, G₀W₀'s two edge states lie 1.39 eV apart. With bare exact exchange in place of HSE06's exchange and correlation they would lie 5.4 eV apart, so screening takes back 3.8 eV. The quasiparticles' weights Z are 0.77 at the top and 0.79 at the bottom.", "Convergence: 12 k-points, with the screening and the empty bands cut off at 100 eV, give an unconverged 1.44 eV. Extrapolating the mesh, from 4 and 12 points, changes that by +0.01 eV. Extrapolating the basis, by runs with harder PAW files and cutoffs of up to 260 eV on a coarser mesh, from r²SCAN, and by a remainder that is fitted to higher cutoffs in small cells, changes it by +0.12 eV. An edge lies between the mesh's points, where the correction is interpolated. The numerical error is about ±0.06 eV, mostly from the basis.", "Spin–orbit coupling narrows r²SCAN's gap by 0.09 eV."], "on_the_method": {"caveats": ["An edge lies between the mesh's points, where the correction is interpolated. The numerical error is about ±0.06 eV, mostly from the basis."], "uncertainty_of_the_calculation": {"band gap": "0.06 eV"}}}, "run_times": {"this_calculation": ["G₀W₀@HSE06 quasiparticle energies with their ground state (20 atoms, 4 k-points, 1,418 bands, 100 eV screening cutoff): 29 min on 16 vCPUs (AMD EPYC).", "G₀W₀@HSE06 quasiparticle energies with their ground state (20 atoms, 12 k-points, 1,418 bands, 100 eV screening cutoff): 34 min on 60 vCPUs (Intel Xeon).", "G₀W₀@r²SCAN quasiparticle energies with their ground state (20 atoms, 2 k-points, 1,418 bands, 100 eV screening cutoff): 10 min on 4 vCPUs (Intel Xeon).", "G₀W₀@r²SCAN quasiparticle energies with their ground state, 2 runs (20 atoms, 2 k-points): 2.6 min (1,538 bands, 105 eV screening cutoff) and 17 min (2,854 bands, 165 eV screening cutoff) on 16 vCPUs.", "G₀W₀@r²SCAN quasiparticle energies with their ground state (20 atoms, 2 k-points, 5,470 bands, 260 eV screening cutoff): 38 min on 60 vCPUs (Intel Xeon).", "r²SCAN+rVV10 single point with band energies (20 atoms, 20 k-points, bands at 4 k-points): 34 s on 4 vCPUs (AMD EPYC).", "r²SCAN single point (20 atoms, 20 k-points): 46 s on 4 vCPUs (Intel Xeon).", "r²SCAN single point (20 atoms, 84 k-points): 15 s on 16 vCPUs (Intel Xeon).", "r²SCAN single point with band energies, 3 runs (20 atoms, 20 k-points): from 21 s (bands at 35 k-points) to 61 s (bands at 59 k-points) on 16 vCPUs (Intel Xeon), summing to 1.9 min.", "r²SCAN single point with band energies (20 atoms, 20 k-points, bands at 5 k-points): 23 s on 4 vCPUs (AMD EPYC).", "r²SCAN+SOC single point with band energies (20 atoms, 20 k-points, with a search for the band edges over many further k-points): 32 min on 16 vCPUs (AMD EPYC).", "Together these used 96 vCPU-hours."]}}